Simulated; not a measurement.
{"formula": "HoMnB4", "space_group": "Pbam", "property": "Bader charges", "method": {"name": "r²SCAN, with Bader's analysis of the density", "program": "our DFT code", "known_error": "In our tests on ten compounds of lanthanides with 4f in the core, our DFT code's charge on the lanthanide was 0.03 to 0.08 e higher than VASP's, and no other element's differed by more."}, "notes": ["Sites are numbered by element in the order of the structure's list, and are given only where an element's atoms differ by 0.05 e or more.", "A Bader charge is not an oxidation state: in a salt it's usually smaller, and in an alloy it also counts how the atoms share the space.", "Our own script averages the atoms' charges, and gives any maximum of the density on a bond between two like atoms of a non-metal or metalloid to those atoms.", "Electrons between the atoms, as in an electride, count as an atom's unless the density has a maximum there.", "The remaining notes are on the crystal's structure and ground state.", "Ho is calculated as trivalent, with its 4f electrons held in the core, so their moment and levels are left out. Its PAW file is pslibrary's, regenerated with an added f projector that was set by agreement with VASP.", "r²SCAN can give a metal moments that are too large, or that the real one lacks, and can choose the wrong order."], "structure": {"cell": {"a": 5.922, "b": 11.464, "c": 3.377}, "sites": [["Ho", "4g", 0.1269, 0.15, 0], ["Mn", "4g", 0.1308, 0.4131, 0], ["B", "4h", 0.0244, 0.6913, 0.5], ["B", "4h", 0.113, 0.5465, 0.5], ["B", "4h", 0.1374, 0.9678, 0.5], ["B", "4h", 0.2162, 0.8148, 0.5]], "relaxed_in": "r²SCAN", "starting_structure": "a calculated one from the Materials Project"}, "values": {"mean_charges_e": {"Ho": 1.67, "Mn": 0.7, "B": -0.59}, "charges_of_unlike_sites_e": {"B1": -0.59, "B2": -0.62, "B3": -0.56, "B4": -0.59}, "mean_basin_volumes_Å3": {"Ho": 12.9, "Mn": 9.5, "B": 8.7}}, "ground_state": {"method": "r²SCAN", "program": "our DFT code", "energy_above_hull_meV_per_atom": 0, "magnetic_order_without_4f_moments": "antiferromagnetic"}, "run_times": {"this_property": ["Our DFT code, r²SCAN single point with Bader charges (24 atoms, 480 k-points, spin-polarised): 2.1 min on 16 vCPUs (AMD EPYC)."]}}